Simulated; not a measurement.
{"film": "Ru", "face": "Ru(0001)", "precursor": "Ru(chd)(CO)3", "co_reactants": ["CH3CH(CH3)OH"], "abbreviations": {"chd": "1,3-cyclohexadiene, C6H8", "C6H6": "benzene, C6H6"}, "about": "A calculated cycle of thermal atomic layer deposition (ALD), in growth on one face of the film itself, so it says nothing of nucleation on another material. Its values are calculated, and use a measurement only where they say so. The precursor and the process may never have been tried, and volatility wasn't calculated. * marks an adsorbed species, (g) a gas and (s) a solid. Formulas show which atoms are joined, and no multiple bonds.", "caveat": "In rev-vdW-DF2's tests of this slab with Cl, CO and an adatom, a finer k-mesh than the energies' moved an energy of adsorption by up to 0.01 eV (0.5%), a wider cell (where the site was the same) by 0.01 eV (0.6%), and more held layers by 0.07 eV (3.3%), where the percentages are of those energies' mean size.", "series": ["Thermal ALD on Ru(0001) with CH3CH(CH3)OH, in which the metal's precursor changes", "Thermal ALD on Ru(0001) from Ru(chd)(CO)3, in which the co-reactant changes", "Thermal ALD from Ru(chd)(CO)3 and CH3CH(CH3)OH, in which the film or its face changes"], "conditions": "Ru(chd)(CO)3 at 10 Pa for 2 s, then CH3CH(CH3)OH at 100 Pa for 10 s, each followed by 5 s in vacuum.", "method": {"slab": "The slab was cut from the crystal at rev-vdW-DF2's lattice (a = 2.711, c = 4.276 Å), and is 6.4 Å thick, with its lowest 50% of atoms held.", "dft": "Plane-wave PAW DFT in our DFT code. Each adsorbed fragment and each step was calculated alone on a slab about 11 to 14 Å wide. Learned potentials proposed poses and paths, and rev-vdW-DF2 gave the structures and the adsorbates' harmonic vibrations. r²SCAN+rVV10, optB88-vdW and RPBE are single points on those. optB88-vdW is close kin to rev-vdW-DF2, so their agreement shows little. RPBE has no dispersion, and can leave a molecule unbound on those structures, which acts as a false barrier to its landing, so its kinetics means little for bulky precursors.", "network": "The steps were listed by rule: the loss of each ligand, the scissions of small fragments, chosen transfers of H and of ligands, and the ways to volatile products. A step outside that list may be faster. A metal complex or silane that any of our cycles doses is taken only in the pose in which it lands, even where a step makes it on the face. Some have a form that is lower by 0.2 to about 2 eV, so such a step can be far too slow. A larger ligand breaks down only by the one or two routes that a rough search with the learned potential PET-MAD found easiest, and takes H in one order. That choice matters: for one Ru precursor, adding other cycles' carbon fragments cut the growth 7 to 600 times, and the precursor's own deposition thousands of times.", "rates": "Harmonic transition-state theory, on the adsorbates' own modes less a saddle's lowest, with those under 50 cm⁻¹ raised to that, and ideal gases with their full entropy. There's no tunnelling, and equivalent paths count once. Diffusion and a molecule's landing in its adsorbed state are assumed to have no barrier. An atom joins or leaves a solid, with no barrier, as a bare adatom. On a flat face a lone one usually lies well above the solid, so the last ligand may leave more easily at a real step or island. A metal atom can also do so with one of the face's O, as at a kink, and in a further run with one halogen. Either can give etching, which may or may not be real. Where DFT's layers of a compound film's own elements, or of Al or Zn, gather into islands, atoms also pass straight between those and the solids, which can speed etching as well as growth, though a step's values are a lone adatom's. Other atoms first have to leave theirs.", "simulation": "Our own mean-field rate equations, with 15 sites a nm² and nothing fitted to measurements, ran from the clean face for up to 100 cycles. Residues can go on building up for thousands, so even a growth that isn't marked as still changing may later fall, or stop. By-products never return, one with a metal, Si or B but no C or H leaves no faster than its vapour pressure in that functional allows (where it isn't also a reactant, and the calculated solids and 100 Pa of O2 can make it up; RPBE's is often many powers of ten above the others', and can give false etching), and the face keeps its structure. In a cycle, residues stay on top and block the face, and a solid that their chemical potentials favour is only noted. The precursor was also run by itself, on the steps that all its cycles on this face share, and once more with its metal's carbides, nitrides, oxides and phosphides free to grow and one atomic layer of the film within reach. Any carbon of its own can also become graphite, with no barrier, in a third such run, and in no other. In those three its own O, and its N except on a nitride, are crowded as its other fragments are. No other solid has a surface of its own, so the model can miss the growth of an oxide that ends a real window. The cycles ended sooner only where they repeated exactly, or were very slow to integrate. Any others are marked as still changing if their deposit varied by over 5% plus 0.005 atoms a nm² in the last 30, unless they swing. A swing's mean can depend on the time steps. Bare foreign adatoms that are under 1e-20 a site name no solid, unless the face also holds islands of them, or bare carbon chains.", "crowding": "A fragment's binding weakens as in DFT's layers of it, or of one with the same two or more atoms other than H, and steeply beyond the densest, which a small cell can make too sharp for a large ligand. Any other, and NH3, is raised by the layer's spreading pressure times its van der Waals footprint, and if it's volatile by at most its binding. Any attraction in DFT's layers is left out, unless single atoms gather into islands. A gas with a calculated vapour pressure counts as volatile above 1e-4 Pa, a sharp switch that can itself start or stop the growth. Only this cycle's own layers lend their curves, so another cycle on this face may crowd the same fragment differently. A molecule that may lie on top of the layer takes almost no room, so one that evaporates slowly can pile up past a layer. A metal complex's saddle is raised as its reactants are, and any other by the mean of its two sides. There are no hydrogen bonds between unlike species, so NH3 and H2O are hindered too much. In 5678 of our rev-vdW-DF2 calculations of a fragment or a saddle in a layer of another, made after this rule was chosen, the mean rise was 0.52 eV, and 0.80 eV by this rule, whose mean error was 0.50 eV (77% of the rises' mean size). 40% of those layers were of O, CO, Cl or F, and 75% on pure metals. A full layer can jam, since a step's products need their whole size in it, which can give a false lack of growth. Growth can be very sensitive to those sizes: making one residue 7% smaller cut one cycle's a hundredfold, and giving fragments that differ only in H their own sizes, in place of one, moved some onsets by over 200 K, in several functionals alike. The model also assumes that H crowds only H, that bare metal atoms crowd only each other, that a co-reactant's own O, N, halogen, Si, B, Al or Zn species crowd only each other (but for O beside a halide or oxide precursor), and that all the rest crowd each other. In DFT's layers those groups do crowd each other. The assumption stands in for a real layer's defects and for reactions on top of it, so the groups' amounts can add up to more than a real face holds. One further run has a single group. Where a layer was calculated in two cells, and its lone fragment binds more strongly in the wider one than in the narrower, that gain is left out, as is any smaller repulsion."}, "checks_against_measurements": ["This model missed our pass mark against published processes (70% of each outcome right, and temperatures within 50 K, better than guessing their median and 75% in order). So did an earlier version, whose cases guided its changes. It ran at its own doses, on flat faces, and is fitted to no case, but wasn't built blind to any. Growth counted, self-limited or not, at any temperature that the paper tried, unless one foreign solid stayed favoured. The figures are rev-vdW-DF2's. Its new cases are too few for a pass. Of 6 processes that grew the metal, it grew it in 3, but all of those are just old cases with one more dose. In 6 that grew an oxide or a nitride, it grew no metal, but nothing else either. For 7 precursors, its temperatures of decomposition were a mean 219 K from the published ones (42% of the absolute temperature; +162 K with its sign), or 120 K (23%; +40 K) if their carbon can become graphite, against 85 K for guessing their median. Many of the published ones are only upper bounds, and one is disputed. On the old cases, which are no test of the changes, it grew the metal in 19 of the 24 that did (RPBE in 4, and rev-vdW-DF2 in 2 if every adsorbate crowds every other), and wrongly in 3 of the 11 that didn't. It was off by 78 K (16%; +58 K) in 18 lowest reported temperatures of growth, against 47 K for guessing, and by 267 K (50%; +255 K) in 8 of decomposition, or 126 K (24%; +37 K) with graphite, against 86 K. Temperatures outside 50 to 650 °C count as those ends, and without graphite 9 of the 15 precursors didn't decompose below 650 °C. Most of the processes that grew the metal burn the ligands of Ru, Rh or Ir, and none confirms the model's growth from a chloride, or of a silicide or an aluminide.", "Against the tabulated enthalpies of 26 whole reactions of 12 precursors (halides, carbonyls and RuO₄), for each molecule of precursor, the mean absolute error was 1.57 eV (47% of the mean size) in rev-vdW-DF2, 1.59 (47%) in r²SCAN+rVV10, 1.94 (57%) in optB88-vdW and 1.76 (52%) in RPBE. Every one was too far uphill in every method, so the methods' spread doesn't show this error. VASP repeated three of them in all but RPBE, and was a further 0.05 to 0.36 eV uphill (2% to 13% of the error). In rev-vdW-DF2, 93 differences between them of over 0.3 eV (5.1 on average) were 15% off, and 95% had the right sign. So rev-vdW-DF2 missed our pass mark (0.5 eV and 15%). For 3 that burn two precursors' ligands, the mean absolute error was 5.53 eV (8.9% of the mean size) in rev-vdW-DF2, 4.46 (7.1%) in r²SCAN+rVV10, 5.67 (9.1%) in optB88-vdW and 4.88 (7.8%) in RPBE. So rev-vdW-DF2 missed our pass mark (the same).", "Against 15 barriers of small molecules on Ru, Rh, Ir and NiAl, derived from measurements (three are those of functionals that match molecular beams, one of them RPBE), the mean absolute error was 0.41 eV (46% of the mean size) in rev-vdW-DF2, 0.50 (55%) in r²SCAN+rVV10, 0.35 (39%) in optB88-vdW and 0.16 (18%) in RPBE. On average rev-vdW-DF2 put the 7 from the gas 0.56 eV (77%) too low, the 5 splittings on the surface 0.29 eV (31%) too low and the 3 recombinations 0.28 eV (22%) too high. In rev-vdW-DF2, 29 differences between them of over 0.2 eV (0.87 on average) were 58% off, and 86% had the right sign. So rev-vdW-DF2 missed our pass mark (0.2 eV and 25%, with differences under 50% off and 85% right in sign). RPBE met it. Trends between faces are barely tested. No measured case had a halogen, a precursor or a large ligand, or was on Mo or a silicide.", "Against 9 binding energies of H, O and small molecules on Ru, Rh and Ir, derived from measurements, the mean absolute error was 0.33 eV (29% of the mean size) in rev-vdW-DF2, 0.49 (43%) in r²SCAN+rVV10, 0.33 (29%) in optB88-vdW and 0.29 (25%) in RPBE. In rev-vdW-DF2, all of them were too strong. RPBE's error is mostly that of NH₃ and two alkanes, which it binds too weakly or not at all. In rev-vdW-DF2, 7 differences between them of over 0.2 eV (0.61 on average) were 25% off, and 100% had the right sign. So rev-vdW-DF2 missed our pass mark (0.2 eV and 25%, with differences under 50% off and 85% right in sign). Trends between faces are barely tested. No measured case had a halogen, a precursor or a large ligand, or was on Mo or a compound."], "this_network": {"fragments": 86, "steps": {"with a saddle": 109, "with no saddle on their lowest proposed path": 3, "with an estimated top": 3}, "layers": 11}, "how_steps_are_given": "Each functional's list is the reaction energy and the barrier (electronic, in eV), and log10 of the rate constant per second at 200, 300 and 400 °C. All are for the bare face, and count from reactants that lie apart, so crowding changes them. A rate is the constant times each reactant's coverage, and a landing's is for one site at its dose's pressure. The bonds and the prefactor are rev-vdW-DF2's, and the prefactor goes with the electronic barrier at 300 °C. The lists of fastest steps rank only scissions, chosen transfers and desorption, and not additions or most other reverse steps, which may be faster.", "cycle": {"simulation": "rev-vdW-DF2's at 100 °C", "outcome": "unlimited growth, with solid C favoured", "its last cycle's balance for each Ru atom, to two figures, without traces but with side reactions, which an endless supply of gas can make huge": "Ru(chd)(CO)3(g) → Ru(s) + C6H6(g) + 3 CO(g) + H2(g)", "doubt": "For its gases to leave at 100 °C, the model's crowding has to weaken their binding: C6H6's by at least 1.2 eV. On a real face they may stay, or react in another way.", "route": "One closed route along that cycle's net flows, for one unit of Ru. Others run beside it, so its net reaction needn't be the balance. On balance this route takes up no CH3CH(CH3)OH.", "net": {"reaction": "Ru(chd)(CO)3(g) → Ru(s) + C6H6(g) + 3 CO(g) + H2(g)", "electronic energy, and free energy at 200, 300 and 400 °C with each gas at 1 bar, in eV": {"rev-vdW-DF2": [2.6, -0.44, -0.99, -1.54], "r²SCAN+rVV10": [2.89, -0.15, -0.7, -1.25], "optB88-vdW": [2.48, -0.57, -1.12, -1.66], "RPBE": [2.16, -0.88, -1.43, -1.98]}, "agreement": "The functionals agree on the sign at 300 °C, where they differ by up to 0.73 eV, or 69% of its mean size.", "by_other_methods": {"about": "Enthalpy at 298 K, partly from measurement. The gases and the solid's free atoms are in each method, in Gaussians, with rev-vdW-DF2's vibrations. The atoms condense by their elements' measured enthalpies of sublimation (CRC Handbook, 2000), and a compound forms from its elements in rev-vdW-DF2. It has no spin–orbit coupling, whose lowering of a heavy atom would put deposition further downhill. No rate or simulation uses it. Against the tabulated enthalpies of 12 reductions of gaseous halides and oxides by H₂, the mean absolute error was 0.46 eV (20% of the mean size) in ωB97M-V, 0.55 (23%) in ωB97M(2) and 0.35 (15%) in CCSD(T). So ωB97M-V missed our pass mark (0.5 eV and 15%). On the 26 reactions by which the slabs' methods were checked, the mean absolute error was 0.72 eV (21% of the mean size) in ωB97M-V, 0.85 (25%) in ωB97M(2) and 0.32 (9.4%) in CCSD(T). On the 3 that burn ligands, the mean absolute error was 1.68 eV (2.7% of the mean size) in ωB97M-V, 1.68 (2.7%) in ωB97M(2) and 0.32 (2.1%) in CCSD(T) (on the 1 that gave a value). No scored case had Rh or Ir.", "enthalpy_at_25_°C_eV": {"CCSD(T)": 1.58, "ωB97M-V": 1.03, "ωB97M(2)": 2.01}}}, "doses": [{"dose": "Ru(chd)(CO)3", "sum": "Ru(chd)(CO)3(g) → Ru(s) + C6H6(g) + 3 CO(g) + H2(g)", "steps": [{"step": "Ru(chd)(CO)3(g) → Ru(chd)(CO)3*", "rev-vdW-DF2": [-3.74, 0.0, 3.7, 3.7, 3.6], "r²SCAN+rVV10": [-4.39, 0.0, 3.7, 3.7, 3.6], "optB88-vdW": [-3.45, 0.0, 3.7, 3.7, 3.6], "RPBE": [-1.2, 0.0, 3.7, 3.7, 3.6]}, {"step": "Ru(chd)(CO)3* → Ru(cyclo[CH2CHCHCHCHCH])(CO)3* + H*", "rev-vdW-DF2": [-0.33, 0.54, 10.2, 10.9, 11.4], "r²SCAN+rVV10": [-0.39, 0.52, 10.5, 11.1, 11.6], "optB88-vdW": [-0.27, 0.59, 9.7, 10.5, 11.0], "RPBE": [0.07, 0.92, 6.2, 7.6, 8.6], "bonds_at_the_saddle": "C–H 1.42 Å", "log10_prefactor": 15.7}, {"step": "Ru(cyclo[CH2CHCHCHCHCH])(CO)3* → Ru(CO)3* + cyclo[CH2CHCHCHCHCH]*", "rev-vdW-DF2": [-1.02, 0.12, 12.1, 12.3, 12.5], "r²SCAN+rVV10": [-1.06, 0.16, 11.7, 12.0, 12.2], "optB88-vdW": [-1.04, 0.0, 13.0, 13.1, 13.1], "RPBE": [-1.02, 0.01, 13.0, 13.1, 13.1], "bonds_at_the_saddle": "Ru–C 2.49 Å", "log10_prefactor": 13.4}, {"step": "cyclo[CH2CHCHCHCHCH]* → C6H6* + H*", "rev-vdW-DF2": [-0.62, 0.47, 9.4, 10.1, 10.6], "r²SCAN+rVV10": [-0.7, 0.51, 9.0, 9.8, 10.3], "optB88-vdW": [-0.53, 0.53, 8.7, 9.5, 10.1], "RPBE": [-0.48, 0.55, 8.5, 9.4, 10.0], "bonds_at_the_saddle": "C–H 1.60 Å", "log10_prefactor": 14.2}, {"step": "C6H6* → C6H6(g)", "rev-vdW-DF2": [2.45, 2.45, -9.6, -5.1, -1.9], "r²SCAN+rVV10": [2.83, 2.83, -13.7, -8.5, -4.8], "optB88-vdW": [2.2, 2.2, -7.0, -2.9, -0.1], "RPBE": [0.64, 0.64, 9.6, 10.8, 11.6], "log10_prefactor": 16.4}, {"step": "Ru(CO)3* → Ru(CO)2* + CO*", "note": "Its top isn't a converged saddle, but is held where a learned potential's was.", "rev-vdW-DF2": [-0.11, 0.21, 11.0, 11.3, 11.6], "r²SCAN+rVV10": [-0.18, 0.24, 10.7, 11.1, 11.4], "optB88-vdW": [-0.08, 0.23, 10.8, 11.2, 11.5], "RPBE": [-0.05, 0.26, 10.4, 10.9, 11.2], "log10_prefactor": 13.2}, {"step": "Ru(CO)2* → Ru(CO)* + CO*", "rev-vdW-DF2": [0.18, 0.41, 9.1, 9.9, 10.5], "r²SCAN+rVV10": [0.25, 0.51, 8.0, 9.0, 9.7], "optB88-vdW": [0.07, 0.33, 10.0, 10.6, 11.1], "RPBE": [-0.23, 0.13, 12.1, 12.4, 12.6], "bonds_at_the_saddle": "Ru–O 3.27 Å", "log10_prefactor": 13.5}, {"step": "Ru(CO)* → Ru* + CO*", "rev-vdW-DF2": [-0.19, 0.27, 10.0, 10.5, 10.9], "r²SCAN+rVV10": [-0.21, 0.27, 9.9, 10.5, 10.8], "optB88-vdW": [-0.22, 0.26, 10.1, 10.5, 10.9], "RPBE": [-0.22, 0.31, 9.6, 10.2, 10.6], "bonds_at_the_saddle": "Ru–C 2.84 Å", "log10_prefactor": 12.9}, {"step": "CO* → CO(g)", "times": "3", "rev-vdW-DF2": [2.03, 2.03, -5.3, -1.7, 0.8], "r²SCAN+rVV10": [2.22, 2.22, -7.3, -3.4, -0.6], "optB88-vdW": [1.99, 1.99, -4.8, -1.3, 1.1], "RPBE": [1.65, 1.65, -1.2, 1.7, 3.7], "log10_prefactor": 16.2}, {"step": "2 H* → H2*, with no saddle by assumption", "note": "Many starts of H2* fell apart as they relaxed on the learned potential PET-MAD, so the simulation lets it split and rejoin with no saddle, beside any path that has one. DFT didn't test that.", "reaction_energy_eV": {"rev-vdW-DF2": 0.71, "r²SCAN+rVV10": 0.77, "optB88-vdW": 0.67, "RPBE": 0.66}}, {"step": "H2* → H2(g)", "rev-vdW-DF2": [0.52, 0.52, 9.1, 9.9, 10.5], "r²SCAN+rVV10": [0.69, 0.69, 7.3, 8.5, 9.3], "optB88-vdW": [0.44, 0.44, 9.9, 10.6, 11.1], "RPBE": [0.28, 0.28, 11.6, 12.0, 12.3], "log10_prefactor": 14.5}, {"step": "Ru* → Ru(s)", "reaction_energy_eV": {"rev-vdW-DF2": -1.34, "r²SCAN+rVV10": -1.37, "optB88-vdW": -1.26, "RPBE": -1.24}}]}]}, "competing_reactions": {"fastest_steps_of_each_reactant_and_ligand": {"Ru(chd)(CO)3*": [{"step": "Ru(chd)(CO)3* → Ru(chd)(CO)2* + CO*", "rev-vdW-DF2": [-0.52, 0.2, 11.0, 11.4, 11.7], "r²SCAN+rVV10": [-0.49, 0.23, 10.7, 11.2, 11.5], "optB88-vdW": [-0.64, 0.11, 12.0, 12.2, 12.4], "RPBE": [-0.77, 0.14, 11.6, 11.9, 12.1], "bonds_at_the_saddle": "Ru–C 2.72 Å", "log10_prefactor": 13.2}, {"step": "Ru(chd)(CO)3* → Ru(cyclo[CH2CHCHCHCHCH])(CO)3* + H*", "values": "as above"}, {"step": "Ru(chd)(CO)3* → Ru(CO)3* + chd*", "note": "Its top isn't a converged saddle, but is held where a learned potential's was.", "rev-vdW-DF2": [-0.57, 1.55, -2.1, 0.7, 2.6], "r²SCAN+rVV10": [-0.62, 1.54, -2.0, 0.8, 2.7], "optB88-vdW": [-0.6, 1.49, -1.4, 1.2, 3.1], "RPBE": [-0.31, 1.98, -6.7, -3.1, -0.6], "log10_prefactor": 14.3}, {"step": "Ru(chd)(CO)3* → Ru(chd)(CO)3(g)", "rev-vdW-DF2": [3.74, 3.74, -19.1, -12.2, -7.3], "r²SCAN+rVV10": [4.39, 4.39, -26.0, -17.9, -12.2], "optB88-vdW": [3.45, 3.45, -16.0, -9.6, -5.2], "RPBE": [1.2, 1.2, 8.0, 10.2, 11.7], "log10_prefactor": 20.7}], "CH3CH(CH3)OH*": [{"step": "CH3CH(CH3)OH* → CH3CH(CH3)OH(g)", "rev-vdW-DF2": [0.91, 0.91, 7.3, 8.9, 9.9], "r²SCAN+rVV10": [1.1, 1.1, 5.3, 7.2, 8.5], "optB88-vdW": [0.97, 0.97, 6.7, 8.4, 9.5], "RPBE": [0.02, 0.02, 13.0, 13.1, 13.1], "log10_prefactor": 16.9}, {"step": "CH3CH(CH3)OH* → CH3CH(CH3)O* + H*", "rev-vdW-DF2": [-0.79, 0.7, 7.7, 8.6, 9.2], "r²SCAN+rVV10": [-0.89, 0.75, 7.1, 8.1, 8.8], "optB88-vdW": [-0.75, 0.75, 7.1, 8.1, 8.8], "RPBE": [-0.51, 0.87, 5.8, 7.1, 7.9], "bonds_at_the_saddle": "O–H 1.43 Å", "log10_prefactor": 14.7}, {"step": "CH3CH(CH3)OH* → CH3CH(CH2)OH* + H*", "rev-vdW-DF2": [-0.24, 0.6, 7.2, 8.1, 8.7], "r²SCAN+rVV10": [-0.37, 0.57, 7.5, 8.3, 8.9], "optB88-vdW": [-0.09, 0.71, 6.0, 7.1, 7.9], "RPBE": [0.12, 0.86, 4.4, 5.7, 6.7], "bonds_at_the_saddle": "C–H 1.52 Å", "log10_prefactor": 13.3}], "chd*": [{"step": "chd* → cyclo[CH2CHCHCHCHCH]* + H*", "rev-vdW-DF2": [-0.78, 0.02, 13.0, 13.1, 13.1], "r²SCAN+rVV10": [-0.83, 0.02, 13.0, 13.1, 13.1], "optB88-vdW": [-0.72, 0.09, 13.0, 13.1, 13.1], "RPBE": [-0.64, 0.1, 12.9, 12.9, 13.0], "bonds_at_the_saddle": "C–H 1.39 Å", "log10_prefactor": 13.2}, {"step": "chd* → chd(g)", "rev-vdW-DF2": [2.48, 2.48, -8.4, -3.8, -0.6], "r²SCAN+rVV10": [2.89, 2.89, -12.8, -7.4, -3.7], "optB88-vdW": [2.29, 2.29, -6.4, -2.1, 0.8], "RPBE": [0.72, 0.72, 10.3, 11.7, 12.6], "log10_prefactor": 18.0}], "CO*": [{"step": "CO* → CO(g)", "values": "as above"}, {"step": "CO* → C* + O*", "rev-vdW-DF2": [-0.25, 2.03, -8.7, -5.1, -2.5], "r²SCAN+rVV10": [-0.44, 2.07, -9.1, -5.4, -2.8], "optB88-vdW": [-0.18, 2.13, -9.8, -5.9, -3.2], "RPBE": [0.21, 2.42, -12.9, -8.5, -5.4], "bonds_at_the_saddle": "C–O 1.77 Å", "log10_prefactor": 12.8}]}, "the_precursor_alone": {"about": "One dose and purge of the precursor on the clean face at 400 °C, in rev-vdW-DF2's simulation.", "gases_given_off_less_taken_up_per_nm2": {"CO(g)": 370000, "H2(g)": 120000, "Ru(chd)(CO)3(g)": -120000, "C6H6(g)": 120000, "chd(g)": 2.4}, "left_on_each_nm2": {"CCHC*": 0.75, "C2*": 0.13}, "one_of_its_routes": "Ru(chd)(CO)3(g) → Ru(s) + C6H6(g) + 3 CO(g) + H2(g)", "steps": [{"step": "Ru(chd)(CO)3(g) → Ru(chd)(CO)3*", "values": "as above"}, {"step": "Ru(chd)(CO)3* → Ru(cyclo[CH2CHCHCHCHCH])(CO)3* + H*", "values": "as above"}, {"step": "Ru(cyclo[CH2CHCHCHCHCH])(CO)3* → Ru(CO)3* + cyclo[CH2CHCHCHCHCH]*", "values": "as above"}, {"step": "cyclo[CH2CHCHCHCHCH]* → C6H6* + H*", "values": "as above"}, {"step": "C6H6* → C6H6(g)", "values": "as above"}, {"step": "Ru(CO)3* → Ru(CO)2* + CO*", "values": "as above"}, {"step": "Ru(CO)2* → Ru(CO)* + CO*", "values": "as above"}, {"step": "Ru(CO)* → Ru* + CO*", "values": "as above"}, {"step": "CO* → CO(g)", "times": "3", "values": "as above"}, {"step": "2 H* → H2*", "rev-vdW-DF2": [0.71, 0.75, 5.9, 7.5, 8.5], "r²SCAN+rVV10": [0.77, 0.79, 5.4, 7.0, 8.2], "optB88-vdW": [0.67, 0.72, 6.4, 7.9, 8.9], "RPBE": [0.66, 0.7, 6.5, 7.9, 9.0], "bonds_at_the_saddle": "H–H 1.18 Å", "log10_prefactor": 14.1}, {"step": "H2* → H2(g)", "values": "as above"}, {"step": "Ru* → Ru(s)", "values": "as above"}]}, "by_thermodynamics": {"about": "Each reactant's most favourable overall reaction by itself or with the film, whatever its rate, among the calculated solids and this network's gases, by rev-vdW-DF2's free energy at 300 °C.", "Ru(chd)(CO)3": {"reaction": "Ru(chd)(CO)3(g) → Ru(s) + 11/2 C(s) + 3/2 CO2(g) + 2 CH4(g)", "electronic energy, and free energy at 200, 300 and 400 °C with each gas at 1 bar, in eV": {"rev-vdW-DF2": [-3.62, -4.99, -5.26, -5.51], "r²SCAN+rVV10": [-3.72, -5.1, -5.36, -5.61], "optB88-vdW": [-3.59, -4.96, -5.23, -5.48], "RPBE": [-2.92, -4.29, -4.55, -4.81]}, "agreement": "The functionals agree on the sign at 300 °C, where they differ by up to 0.81 eV, or 16% of its mean size."}, "CH3CH(CH3)OH": {"reaction": "CH3CH(CH3)OH(g) → 1/2 C(s) + 1/2 CO2(g) + 2 CH4(g)", "electronic energy, and free energy at 200, 300 and 400 °C with each gas at 1 bar, in eV": {"rev-vdW-DF2": [-0.65, -1.7, -1.89, -2.07], "r²SCAN+rVV10": [-0.63, -1.68, -1.87, -2.05], "optB88-vdW": [-0.7, -1.75, -1.94, -2.12], "RPBE": [-0.94, -1.99, -2.18, -2.36]}, "agreement": "The functionals agree on the sign at 300 °C, where they differ by up to 0.31 eV, or 16% of its mean size."}}, "decomposition_in_the_gas": {"method": "Single points in Gaussian bases in our DFT code, on PBE0-D3(BJ) structures, for the single steps that a search with the learned potential OrbMol-v2 found likeliest. Saddles have transition-state theory's rates, and bonds that break without one a ceiling, from rejoining at every collision. The rates are for 10 Pa of the vapour in 100 Pa of N2, and are forward ones alone, so less is lost where the products rejoin. Surfaces, chains and routes of several steps aren't counted, and can be far faster. Against 5 measured rates of silanes' and aluminium alkyls' eliminations at high pressure, the rates were off by a mean factor of 18.1 in ωB97M-V, 19.8 in PBE0-D3(BJ) and 86.0 in r²SCAN-D4. As free-energy barriers, in ωB97M-V, 8 differences between them of over 0.2 eV (0.68 on average) were 29% off, and 100% had the right sign. So ωB97M-V missed our pass mark (tenfold, with differences under 50% off and 85% right in sign). No transition metal's rate was checked, nor the slowing at low pressure. These rates aren't in the simulation.", "Ru(chd)(CO)3": {"fastest_at_400_°C": "Ru(chd)(CO)3 → Ru(chd)(CO)2 + CO", "doubts": ["A cyclic diene can pass its hydrogens to the metal and on to another ligand, or lose them as H2, in several steps, which the total lacks."], "log10 of a ceiling on the calculated channels' forward rate per second at 200, 300 and 400 °C": {"ωB97M-V": [0.9, 4.0, 5.7], "PBE0-D3(BJ)": [-1.1, 2.3, 4.6], "r²SCAN-D4": [-1.6, 1.9, 4.3], "ωB97M(2)": [-0.6, 2.7, 4.9], "CCSD(T)": [0.6, 3.7, 5.6]}}, "CH3CH(CH3)OH": {"fastest_at_400_°C": "CH3CH(CH3)OH → CH3CHCH2 + H2O", "log10 of the calculated channels' forward rate per second at 200, 300 and 400 °C": {"ωB97M-V": [-16.1, -10.9, -7.3], "PBE0-D3(BJ)": [-15.7, -10.5, -6.9], "r²SCAN-D4": [-14.0, -9.2, -5.6], "ωB97M(2)": [-16.6, -11.3, -7.6], "CCSD(T)": [-16.9, -11.6, -7.8]}}}}, "simulated_growth": {"about": "Simulated every 25 °C. Growth is the metal's atoms a nm² in the last cycle, and counts from 0.15. It's unlimited, as in chemical vapour deposition, if it's over 30 or if a dose of the precursor by itself still deposits over a quarter as much after 200 to 1,900 s of it, on the shared steps, which lack any traps or routes that this cycle's add. That deposit may then still be changing, by tenfold or more. What one reactant deposits otherwise is named at about that share, and etching is a net loss of the metal. Such rates assume an endless supply of gas. Self-limited growth needn't be saturated, since the cycle may clear the residues that stop a reactant by itself. A window is where growth is self-limited, the metal's share of the deposit is within 9 at.% of the film's, the precursor doesn't go on depositing with its residues, and no foreign solid is named. One is named only if it's favoured at the end of every dose (in unlimited growth, of the precursor's), among the elements and the incomplete set of compounds, nearly all binary, that were calculated. The face also has to hold over one atom a nm² of each of its foreign elements, even if only in whole ligands, so a solid may be favoured within a window too. Of several, the one that gains most for each of its atoms is named, though another may be more stable. Where the cycles swing, and no solid passes that test in all of them, one that passes it in over half of them is named. All four functionals put every checked deposition from a halide, a carbonyl or RuO4 too far uphill, by about half of its enthalpy's mean size, so a lack of growth, or etching, may be false even where they agree.", "doubt": "The precursor's carbon has no sink in the model's main runs, so any that stays shuts the face, and limits the growth by assumption. A lack of deposition by the precursor alone, or a window's upper end, is therefore no sign that it's stable. In the other limit, if its carbon can also become graphite with no barrier, which may be too easy, the precursor alone first goes on depositing at 100 °C in rev-vdW-DF2. Only bare C atoms and chains become graphite, so any other fragments can jam the face, and delay that by over 100 K. Growth counts as self-limited at 625 °C in RPBE, though it's unlimited at a lower temperature. Only thresholds tell the two apart, so it may still rise in step with the dose. ", "rev-vdW-DF2": {"outcomes": {"50 to 75 °C": "no growth of Ru, with solid C favoured", "100 to 425 °C": "unlimited growth, with solid C favoured", "450 to 500 °C": "no growth of Ru, with solid C favoured", "525 to 650 °C": "unlimited growth, with solid C favoured; the precursor by itself deposits more if its residues can form RuC (which is unstable to its elements at 300 °C, and so stands for an impure film)"}, "°C": [100, 200, 250, 300, 350, 400], "Ru in a cycle": [0.78, 5.5, 6.4, 55, 320, 4500, 39000], "Ru from the precursor alone, with no sink for its carbon": [0.81, 42, 960, 100000], "Ru from the precursor alone, if its residues can form solids, and its carbon graphite, with no barrier": [0.81, 42, 960, 11000, 76000, 130000, 120000], "where_the_layer_swings_from_cycle_to_cycle_so_that_the_last_ones'_mean_is_given": "525 to 625 °C", "C left in broken ligands by its first dose": [0, 0, 0, 0.075, 0.91, 4.7, 11], "at_75_°C_where_the_cycles_give_no_growth": {"left_on_each_nm2": {"CO*": 10, "H*": 3.9, "O*": 0.36}, "most_limiting_step": "CO* → CO(g), in the dose and purge of Ru(chd)(CO)3. Its barrier on the bare face is 2.03 eV. Made ten times faster both ways, it raises the growth a few cycles later from 0.069 to 0.39, the most of 15 tried that pile up no residue. Over the last 20 of 200 more cycles the mean growth is 0.27 with that haste, and 0.066 without."}}, "r²SCAN+rVV10": {"outcomes": {"50 to 100 °C": "no growth of Ru, with solid C favoured", "125 to 475 °C": "unlimited growth, with solid C favoured", "500 to 525 °C": "no growth of Ru, with solid C favoured", "550 °C": "unlimited growth, with solid C favoured", "575 to 650 °C": "unlimited growth, with solid C favoured; the precursor by itself deposits more if its residues can form RuC (which is unstable to its elements at 300 °C, and so stands for an impure film)"}, "°C": [100, 200, 250, 300, 350, 400], "Ru in a cycle": [0.061, 2.3, 1.7, 15, 92, 660, 12000], "Ru from the precursor alone, with no sink for its carbon": [0.19, 6.9, 190, 2700, 5500, 12000, 57000], "Ru from the precursor alone, if its residues can form solids, and its carbon graphite, with no barrier": [0.19, 6.9, 190, 2800, 25000, 120000, 120000], "still_changing_in_the_last_cycle": "100 to 175 and 225 to 375 °C", "where_the_layer_swings_from_cycle_to_cycle_so_that_the_last_ones'_mean_is_given": "550 to 650 °C", "C left in broken ligands by its first dose": [0, 0, 0, 0.014, 0.17, 1.1, 3.9], "at_100_°C_where_the_cycles_give_no_growth": {"left_on_each_nm2": {"H*": 5.0, "CH3CC*": 3.9, "CO*": 3.1, "O*": 2.0}, "most_limiting_step": "None was confirmed. Making CO* → CO(g) ten times faster both ways raises the growth a few cycles later from 0.058 to 0.18, the most of 14 tried that pile up no residue, but that gain fades. Over the last 20 of 200 more cycles the mean growth is 0.049 with that haste, and 0.037 without. No other step was followed so long."}}, "optB88-vdW": {"outcomes": {"50 °C": "no growth of Ru, with solid C favoured", "75 to 400 °C": "unlimited growth, with solid C favoured", "425 to 450 °C": "no growth of Ru, with solid C favoured", "475 to 525 °C": "unlimited growth, with solid C favoured", "550 to 600 °C": "unlimited growth, with solid C favoured; the precursor by itself deposits more if its residues can form RuC (which is unstable to its elements at 300 °C, and so stands for an impure film)", "625 to 650 °C": "unlimited growth, with solid C favoured"}, "°C": [100, 200, 250, 300, 350, 400], "Ru in a cycle": [2.4, 1.2, 12, 85, 490, 5700, 23000], "Ru from the precursor alone, with no sink for its carbon": [2.4, 100, 1900, 18000], "Ru from the precursor alone, if its residues can form solids, and its carbon graphite, with no barrier": [2.4, 100, 1900, 19000, 89000, 130000, 120000], "where_the_layer_swings_from_cycle_to_cycle_so_that_the_last_ones'_mean_is_given": "475 to 550 °C", "C left in broken ligands by its first dose": [0, 0, 0, 6.3, 15], "at_50_°C_where_the_cycles_give_no_growth": {"left_on_each_nm2": {"CO*": 11, "H*": 1.3, "CH3CC*": 0.2, "O*": 0.099}, "most_limiting_step": "CO* → CO(g), in the dose and purge of Ru(chd)(CO)3. Its barrier on the bare face is 1.99 eV. Made ten times faster both ways, it raises the growth a few cycles later from 0.019 to 0.1, the most of 8 tried that pile up no residue. Over the last 20 of 200 more cycles the mean growth is 0.082 with that haste, and 0.019 without."}}, "RPBE": {"°C": [100, 200, 250, 300, 350, 400], "Ru in a cycle": [900, 2800, 4600, 840], "Ru from the precursor alone, with no sink for its carbon": [900, 2700, 450, 110], "Ru from the precursor alone, if its residues can form solids, and its carbon graphite, with no barrier": [900, 2900, 7600, 12000], "still_changing_in_the_last_cycle": "350 to 650 °C", "C left in broken ligands by its first dose": [0, 0, 0, 0, 0.017, 0.49], "at_75_°C_where_the_cycles_give_no_growth": {"most_limiting_step": "CO* → CO(g), in the dose and purge of Ru(chd)(CO)3. Its barrier on the bare face is 1.65 eV. Made ten times faster both ways, it raises the growth a few cycles later from 0.11 to 0.47, the most of 8 tried that pile up no residue. Over the last 20 of 200 more cycles the mean growth is 0.49 with that haste, and 0.11 without."}}, "rev-vdW-DF2, if every adsorbate crowds every other": {"50 to 75 °C": "no growth of Ru, with solid C favoured", "100 to 450 °C": "unlimited growth, with solid C favoured", "475 °C": "no growth of Ru, with solid C favoured", "500 to 575 °C": "unlimited growth, with solid C favoured", "600 °C": "unlimited growth, with solid C favoured; the precursor by itself deposits more if its residues can form RuC (which is unstable to its elements at 300 °C, and so stands for an impure film)", "625 to 650 °C": "unlimited growth, with solid C favoured"}}, "one_simulated_cycle": {"about": "Cycle 100 of rev-vdW-DF2's simulation at 100 °C, on each nm². Only the largest amounts are given.", "doses": [{"dose": "Ru(chd)(CO)3", "gases_given_off_less_taken_up": {"CO(g)": 2.4, "Ru(chd)(CO)3(g)": -0.78, "C6H6(g)": 0.78, "H2(g)": 0.42}, "left_after_its_purge": {"CO*": 10, "H*": 3.6, "CH3CC*": 0.65, "O*": 0.44}}, {"dose": "CH3CH(CH3)OH", "gases_given_off_less_taken_up": {"H2(g)": 0.38, "CH3CH(CH3)OH(g)": -0.0077}, "left_after_its_purge": {"CO*": 10, "H*": 2.9, "CH3CC*": 0.65, "O*": 0.44}}], "atoms_still_piling_up_in_each_cycle": {"H": 0.011}}, "simulated_window_up_to_400_°C": {"rev-vdW-DF2": "none", "r²SCAN+rVV10": "none", "optB88-vdW": "none", "RPBE": "none", "agreement": "No functional has one.", "rev-vdW-DF2, if every adsorbate crowds every other": "none"}}